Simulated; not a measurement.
{"formula": "Ba3NiRuIrO9", "space_group": "P-3m1", "property": "plasma frequency and Fermi velocity", "method": {"name": "r²SCAN+U (U = 2.4 eV on Ni)", "program": "The DFT code and BoltzTraP2 26.3.1", "known_error": "In our tests on 28 metals, its plasma frequencies missed the measured ones by 13% in the median and were mostly too high, most of all in the magnets Fe and FeSn, at 1.7 and 2.6 times the measured."}, "notes": ["BoltzTraP2 interpolated the bands from 183 irreducible k-points. The sums over the Fermi surface are at 300 K, without spin–orbit coupling. The plasma frequency is Drude's, unscreened. All electrons are taken to have one mean free path λ, which isn't calculated. Correlations that make electrons heavier are left out.", "These figures depend on the U, and this method can leave a real Mott insulator metallic.", "These are the figures of the magnetic order that is given, and can change much with that order.", "The remaining notes are on the crystal's structure and ground state.", "The ground state's band edges weren't searched for again with spin–orbit coupling, so its gap with that may be too wide. The ground state's two gaps alone don't show whether spin–orbit coupling has inverted the bands.", "The magnetic orders were compared without spin–orbit coupling, which is strong on Ru and Ir, and can change which is lowest.", "r²SCAN+U can choose the wrong magnetic order, or give one to a crystal that really has none."], "caution": "Some of these results are doubtful; see the notes after them.", "structure": {"cell": {"a": 5.757, "c": 14.21}, "sites": [["Ba", "2c", 0, 0, 0.2485], ["Ba", "2d", "1/3", "2/3", 0.0858], ["Ba", "2d", "1/3", "2/3", 0.4119], ["Ni", "1a", 0, 0, 0], ["Ni", "1b", 0, 0, 0.5], ["Ru", "2d", "1/3", "2/3", 0.6533], ["Ir", "2d", "1/3", "2/3", 0.8433], ["O", "6i", 0.1712, 0.8288, 0.5824], ["O", "6i", 0.1706, 0.8294, 0.9176], ["O", "6i", 0.4848, 0.5152, 0.7492]], "relaxed_in": "r²SCAN+U (U = 2.4 eV on Ni)", "starting_structure": "a calculated one from the Materials Project"}, "values": {"plasma_frequency_eV": 0.57, "rms_fermi_velocity_1e5_m_per_s": 0.73, "resistivity_times_mean_free_path_1e-16_ohm_m2": 118, "lowest_plasma_frequency_eV": 0.19, "highest_plasma_frequency_eV": 0.69, "resistivity_times_mean_free_path_along_best_axis_1e-16_ohm_m2": 83.2, "resistivity_times_mean_free_path_along_worst_axis_1e-16_ohm_m2": 751, "spin_polarisation_of_current_percent": 100}, "ground_state": {"method": "r²SCAN+U", "program": "dft", "energy_above_hull_meV_per_atom": 9, "magnetic_order": "ferrimagnetic", "kind_of_order_is_decided_in_this_method": false}, "notes_on_the_results": {"notes": ["The plasma frequency is 0.69 eV in the ab plane and 0.19 along c, with a root mean square of 0.57.", "The resistivity times λ is 83.2 × 10⁻¹⁶ Ω m² in the ab plane and 751 along c, with a harmonic mean of 118.", "The mean plasma frequency is 0.57 eV for the majority spin and 0.00 eV for the minority spin, which add in squares. In these sums the two spins have 0.32 and 0.00 states per eV and atom. With one relaxation time, the current's spin polarisation is 100%, in favour of the majority spin.", "A plasma frequency under 0.2 eV may be mostly the k-mesh's noise.", "The remaining notes are on the crystal's structure and ground state.", "The magnetic order is undecided, since the lowest states are too close to rank with confidence.", "The Ir ions lie on a symmetry axis and, by a rough count from the net moment, may have their d level partly filled, and no run started from a Jahn–Teller distortion that alternates from ion to ion. So r²SCAN+U could have missed a gap that needs such a distortion, or an order of the orbitals or charges.", "The crystal comes out as a metal with its U, which suits insulators: a U favours moments, and an order of charges or orbitals that would open a gap can be missed."]}, "run_times": {"this_property": ["r²SCAN+U single point with band energies, 5 runs (30 atoms, 288 k-points, spin-polarised): from 54 s (bands at 31 k-points) to 2.7 min (bands at 320 k-points) on 16 vCPUs (AMD EPYC), summing to 9.6 min.", "BoltzTraP2, band interpolation and Boltzmann transport, 3 runs (30 atoms, 9 bands): from 3 s (31 irreducible k-points) to 4 s (183 irreducible k-points) on 4 vCPUs (AMD EPYC), summing to 10 s.", "Together these used 2.6 vCPU-hours."]}}